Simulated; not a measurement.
{"formula": "Zr3NiIr2In2Al", "space_group": "Amm2", "property": "optical response and colour of a metal", "method": {"name": "r²SCAN", "program": "dft", "known_error": "In our tests on 21 metals, its reflectance near 633 nm missed the measured one by 4 percentage points in the median, but by 19 to 28 in copper, TiN and AuAl₂, and in an earlier test by 38 in VN."}, "notes": ["The spectrum is that of independent particles, without local fields or spin–orbit coupling. The free electrons' damping isn't calculated, but taken as 0.1 eV. The transitions between bands are smeared by 0.1 eV, and their lifetimes, which would smooth peaks and dips, are left out.", "A reflectance is a flat surface's at normal incidence, and the colour is that of its mirror reflection in daylight. They and ε are means over polarisations. The film is free-standing and has that mean ε, and the sunlight is AM1.5G. The sphere is far smaller than the wavelength, and a value for a range is a mean over photon energy.", "The lowest plasmon is taken as the first energy at which ε₁ rises through zero with an ε₂ under 2, or under 5 if that zero is sharp. The strongest peak of energy loss can lie far higher. Over 8 eV ε₁ often grazes zero, so the plasmon can be many eV wide, and another zero could have counted. Its energy hasn't been tested against measurement."], "values": {"unscreened_plasma_energy_of_free_electrons_eV": 2.69, "least_unscreened_plasma_energy_over_polarisations_eV": 1.24, "polarisation_of_plasmon_and_onset": "along a", "lowest_plasmon_eV": 15.15, "interband_onset_eV": null, "reflectance_percent": {"450 nm": 52, "550 nm": 53, "633 nm": 53, "650 nm": 54}, "permittivity_at_633_nm": {"ε1": 5.3, "ε2": 23}, "interband_ε2": {"0.5 eV": 40, "0.75 eV": 23, "1 eV": 20, "1.25 eV": 36, "1.5 eV": 30, "2 eV": 22, "3 eV": 16, "5 eV": 11}, "colour_CIELAB": {"L*": 78, "a*": -1, "b*": 1, "C*": 2}, "sunlight_absorbed_by_an_opaque_piece_percent": 45, "daylight_through_a_10_nm_film_percent": 19, "width_of_hyperbolic_range_eV": 0.23, "absorption_of_a_small_sphere_in_water_um2_per_um3": {"400 to 700 nm": 12, "700 to 1350 nm": 3.9}, "mean_interband_ε2_from_800_to_2500_nm": 28}, "structure": {"cell": {"a": 3.37, "b": 12.903, "c": 7.427}, "sites": [["Zr", "2a", 0, 0, 0], ["Zr", "4d", 0, 0.1963, 0.384], ["Ni", "2a", 0, 0, 0.5613], ["Ir", "4e", 0.5, 0.1624, 0.0986], ["In", "4e", 0.5, 0.127, 0.7174], ["Al", "2b", 0.5, 0, 0.3293]], "relaxed_in": "r²SCAN", "starting_structure": "a calculated one from the Open Quantum Materials Database"}, "ground_state": {"method": "r²SCAN", "program": "dft", "energy_above_hull_meV_per_atom": 0, "magnetic_order": "none"}, "notes_on_the_results": {"notes": ["The free electrons' plasma energy is 2.69 eV (4.3 along a, 1.3 along b and 1.2 along c). The plasmon is given for light polarised along a, where the crystal conducts best. That polarisation's ε₁ first rises through zero at 1.07 eV, but with an ε₂ of 22 that is too damped to count as a plasmon. The lowest zero that is sharp, or has little loss, is the plasmon at 15.15 eV.", "Up to 8 eV, the mean ε₂ of the transitions between bands has a local peak of 36 at 1.3 eV. For light polarised along a, the ε₂ of the transitions between bands is already over 1 at 0.3 eV, the lowest energy that is looked at, so no onset is given. A clear window, in which it stays under 1 just above the plasmon, is looked for only where the plasmon lies under 5 eV.", "At 633 nm, depending on the polarisation, it reflects 51% along a, 52% along b and 55% along c, a contrast of 4 points.", "The absorption of a small sphere of it in water has no strong, clear peak between 0.5 and 5 eV, but rises to 47 μm² per μm³ by 5 eV. The sphere's plasmon needs ε₁ near −3.5 and a small ε₂.", "From 0.52 eV to 0.75 eV the crystal is hyperbolic: ε₁ is negative for one polarisation and positive for another, and in both larger in size than ε₂. The loss matters least at 0.63 eV, where ε is −53 + 43i along a, 28 + 26i along b and 34 + 27i along c. Its lower end is set by the negative ε₁, and just beyond it ε is −77 + 80i along a. Its upper end is set by the negative ε₁, and just beyond it ε is −26 + 26i along a."]}, "run_times": {"this_property": ["r²SCAN single point with independent-particle optics (9 atoms, 396 k-points, 198-point k-mesh for the optics, 138 bands, k·p interpolation between the k-points): 2.4 min on 4 vCPUs (AMD EPYC)."]}}